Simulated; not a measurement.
{"formula": "Mg3Ni3PdO8", "space_group": "R-3m", "property": "band gap", "method": {"name": "HSE06, without phonons or spin–orbit coupling", "program": "dft", "known_error": "In our tests on 44 magnetic insulators of 3d metals, HSE06 missed the measured gap, mostly an edge of absorption, by 0.7 eV on average, and was usually too wide."}, "notes": ["Whether the gap is direct is judged in the zone of the magnetic cell, which is twice as large as the crystal's primitive cell and folds its bands.", "Excitations within a partly filled d shell can absorb light far below this gap.", "The remaining notes are on the crystal's structure and ground state.", "r²SCAN+U can choose the wrong magnetic order, or give one to a crystal that really has none."], "structure": {"cell": {"a": 5.961, "c": 14.516}, "sites": [["Mg", "9d", 0.5, 0, 0.5], ["Ni", "9e", 0.5, 0, 0], ["Pd", "3a", 0, 0, 0], ["O", "6c", 0, 0, 0.2485], ["O", "18h", 0.1581, 0.8419, 0.0791]], "relaxed_in": "r²SCAN+U (U = 2.4 eV on Ni)", "starting_structure": "a calculated one from the Alexandria database"}, "values": {"band_gap_eV": 3.27, "gap_type": "indirect", "least_direct_gap_eV": 3.61, "sizes_of_the_largest_moments_within_atomic_spheres_μB": {"Ni": 1.72, "O": 0.12}}, "ground_state": {"method": "r²SCAN+U", "program": "dft", "energy_above_hull_meV_per_atom": 10, "band_gap_eV": 2.06, "magnetic_order": "antiferromagnetic"}, "run_times": {"this_property": ["HSE06 single point with band energies (30 atoms, 36 k-points, bands at 3 k-points, spin-polarised): 1.7 min on 16 vCPUs (AMD EPYC)."]}}